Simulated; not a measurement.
{"material": "amorphous Mg₁O₀.₆₁N₀.₂₆ on Si", "family": "amorphous insulators on silicon, germanium and other cubic channels", "design": {"channel": "Si", "host": "Mg", "guest": null, "share": 0.5, "nitrogen": 0.3}, "what": "one periodic stack of amorphous Mg₁O₀.₆₁N₀.₂₆ and Si(001), with two interfaces", "formula": "Mg83N26O60Si88", "method": "A stack is periodic, with two abrupt interfaces on Si(001), and has no native oxide, interlayer, hydrogen or fixed charge. The insulator has just enough extra anions to take the electrons of the faces' cut bonds. The insulator was melted and quenched between the faces by the learned potential PET-MAD, with every mass set to 25 u, under restraints that keep the channel whole, its back bonds free of anions, the anions apart and the film unpolarised. Then r²SCAN relaxed it for up to about eight steps at one k-point, with the channel's inner planes held, and lined up the two sides by the potentials at their atoms. The insulator's edges are medians over 6 cells of the glass alone, which PET-MAD quenched and r²SCAN relaxed. They are from PBE0 with 1/ε∞ of exact exchange, in one snapshot of PET-MAD's zero-point and 300 K vibrations. The channel's edges are HSE06's at r²SCAN's lattice, with the valence edge raised as spin–orbit coupling raises r²SCAN's. The code is our DFT code, but for the channel's lattice and spin–orbit shift and the glass's ε∞, which are VASP's.", "check_against_measurements": {"summary": "This method failed its check, against internal photoemission from one group on 12 channels and photoemission from seven groups on silicon. Between channels, a change in the insulator's conduction edge over the channel's valence edge was 0.68 eV off (root mean square), where 0.5 was allowed and predicting no change gives 0.70. A change of insulator was 0.69 eV off for electrons, against 0.64, and 0.87 for holes, against 0.92. Without silica, both were about twice as far off as predicting no change. Against internal photoemission, the conduction edges of insulators other than silica lay 0.5 eV too low on silicon, on average, and 0.5 eV too high on germanium. Barriers for holes were 0.7 eV too high on average, and Al₂O₃'s and HfO₂'s on silicon 0.9 to 2.3 eV too high. Nine of the alloy channels weren't compared, SiGe among them. The channel's gap, which the barrier for electrons subtracts, is unchecked, as are the density, the permittivity and the bonds.", "properties": {}}, "caveats": ["The potential feels no long-range field, and it sets where the ions near the interface end up, and so the interface's dipole. Melting eight pairs again in r²SCAN moved their mean barriers by up to 0.7 eV, and the standard errors leave that out.", "A stack has a gap if r²SCAN gives it over 0.3 eV at its one k-point. The others are averaged in, and the mean is unsound if they are the majority.", "By our own rule, a cell is partly crystallised if its cations' strongest Bragg peak is over half a perfect crystal's. Glassy ones have 0.15 to 0.4 of it, and some lie between.", "The hybrid's gaps of these glasses can miss those of real films by about 2 eV either way. Silica's is 9.9 eV against a measured 8.9 (Afanas'ev and Stesmans, 2000)."], "against_photoemission": "This very pair wasn't compared. In the check's MgO on Si, the insulator's conduction edge over the channel's valence edge is 0.80 eV below one group's measured value, and the barrier for holes is 0.31 eV above what follows from that group's gap of the insulator. Nitrogen moves the valence edge, and this design may miss by another amount.", "this_stack": {"electron_barrier_ev": -0.311, "hole_barrier_ev": 2.448, "r2scan_gap_at_one_k_point_ev": 0.344}, "mean_of_all_stacks": {"electron_barrier_ev": null, "hole_barrier_ev": null, "percent_with_a_gap": 40.0}, "partly_crystallised": false, "strongest_bragg_peak_of_the_cations": 0.207, "mean_atom_of_the_channel_faces": {"bonds_to_insulator_anions": 2.062, "bonds_to_insulator_cations": 0.375, "bonds_along_the_face": 0.0, "share_with_under_four_bonds": 0.0}, "largest_force_left_ev_angstrom": 0.087, "quench_ps": 14.1, "structure_from_learned_potential": {"lattice_angstrom": [[10.88, 0.0, 0.0], [0.0, 10.88, 0.0], [0.0, 0.0, 33.023]], "sites_fractional": [["Si", 0.0276, 0.0259, 0.4149], ["Si", 0.2103, 0.2453, 0.4166], ["Si", 0.9905, 0.5098, 0.4068], ["Si", 0.2843, 0.7865, 0.4142], ["Si", 0.4846, 0.0209, 0.4222], ["Si", 0.7948, 0.2878, 0.42], ["Si", 0.5223, 0.5062, 0.4192], ["Si", 0.723, 0.7294, 0.4037], ["Si", 0.1207, 0.3798, 0.3693], ["Si", 0.3721, 0.1406, 0.3746], ["Si", 0.1353, 0.8866, 0.3722], ["Si", 0.3805, 0.6239, 0.376], ["Si", 0.6345, 0.3736, 0.3755], ["Si", 0.8813, 0.1327, 0.3745], ["Si", 0.6113, 0.8847, 0.3698], ["Si", 0.8736, 0.6332, 0.3651], ["Si", 0.9986, 0.2512, 0.3292], ["Si", 0.2582, 0.0086, 0.3303], ["Si", 0.0085, 0.7595, 0.3294], ["Si", 0.2542, 0.504, 0.3314], ["Si", 0.5046, 0.2539, 0.3321], ["Si", 0.7523, 0.0034, 0.3318], ["Si", 0.4992, 0.747, 0.3298], ["Si", 0.7482, 0.4972, 0.3291], ["Si", 0.125, 0.125, 0.2883], ["Si", 0.375, 0.375, 0.2883], ["Si", 0.125, 0.625, 0.2883], ["Si", 0.375, 0.875, 0.2883], ["Si", 0.625, 0.125, 0.2883], ["Si", 0.875, 0.375, 0.2883], ["Si", 0.625, 0.625, 0.2883], ["Si", 0.875, 0.875, 0.2883], ["Si", 0.0, 0.0, 0.2471], ["Si", 0.25, 0.25, 0.2471], ["Si", 0.0, 0.5, 0.2471], ["Si", 0.25, 0.75, 0.2471], ["Si", 0.5, 0.0, 0.2471], ["Si", 0.75, 0.25, 0.2471], ["Si", 0.5, 0.5, 0.2471], ["Si", 0.75, 0.75, 0.2471], ["Si", 0.125, 0.375, 0.2059], ["Si", 0.375, 0.125, 0.2059], ["Si", 0.125, 0.875, 0.2059], ["Si", 0.375, 0.625, 0.2059], ["Si", 0.625, 0.375, 0.2059], ["Si", 0.875, 0.125, 0.2059], ["Si", 0.625, 0.875, 0.2059], ["Si", 0.875, 0.625, 0.2059], ["Si", 0.0, 0.25, 0.1647], ["Si", 0.25, 0.0, 0.1647], ["Si", 0.0, 0.75, 0.1647], ["Si", 0.25, 0.5, 0.1647], ["Si", 0.5, 0.25, 0.1647], ["Si", 0.75, 0.0, 0.1647], ["Si", 0.5, 0.75, 0.1647], ["Si", 0.75, 0.5, 0.1647], ["Si", 0.125, 0.125, 0.1235], ["Si", 0.375, 0.375, 0.1235], ["Si", 0.125, 0.625, 0.1235], ["Si", 0.375, 0.875, 0.1235], ["Si", 0.625, 0.125, 0.1235], ["Si", 0.875, 0.375, 0.1235], ["Si", 0.625, 0.625, 0.1235], ["Si", 0.875, 0.875, 0.1235], ["Si", 0.9995, 0.9995, 0.0811], ["Si", 0.2428, 0.256, 0.0822], ["Si", 0.9983, 0.5007, 0.0815], ["Si", 0.2445, 0.7553, 0.0817], ["Si", 0.498, 0.0017, 0.0829], ["Si", 0.7515, 0.248, 0.0815], ["Si", 0.4993, 0.5009, 0.0824], ["Si", 0.7467, 0.7539, 0.0824], ["Si", 0.1141, 0.3751, 0.0378], ["Si", 0.3683, 0.1243, 0.044], ["Si", 0.121, 0.8741, 0.0373], ["Si", 0.3733, 0.6335, 0.0425], ["Si", 0.6249, 0.3712, 0.0411], ["Si", 0.8736, 0.1234, 0.0393], ["Si", 0.6214, 0.8823, 0.041], ["Si", 0.8729, 0.6278, 0.0421], ["Si", 0.009, 0.2263, 0.994], ["Si", 0.2297, 0.0262, 1.0], ["Si", 0.9687, 0.7698, 0.9975], ["Si", 0.2702, 0.4867, 0.0042], ["Si", 0.4737, 0.2631, 0.0031], ["Si", 0.7657, 0.9791, 0.9984], ["Si", 0.5136, 0.7413, 0.0004], ["Si", 0.7268, 0.5224, 0.0022], ["Mg", 0.9563, 0.1416, 0.5918], ["N", 0.6979, 0.1391, 0.7067], ["Mg", 0.3056, 0.3638, 0.8419], ["N", 0.8811, 0.009, 0.7782], ["Mg", 0.6671, 0.6734, 0.7612], ["N", 0.4926, 0.4847, 0.5677], ["Mg", 0.3451, 0.3581, 0.6504], ["N", 0.2435, 0.7649, 0.8964], ["Mg", 0.4023, 0.29, 0.4794], ["Mg", 0.2614, 0.0929, 0.6738], ["N", 0.9467, 0.3328, 0.7567], ["Mg", 0.4337, 0.564, 0.5133], ["Mg", 0.1494, 0.6266, 0.9278], ["O", 0.4498, 0.1063, 0.4654], ["O", 0.8482, 0.8559, 0.6711], ["N", 0.7948, 0.5824, 0.7269], ["N", 0.4837, 0.5872, 0.7612], ["O", 0.0394, 0.086, 0.5343], ["Mg", 0.6367, 0.6156, 0.5653], ["O", 0.7828, 0.1716, 0.5976], ["Mg", 0.7125, 0.9322, 0.7843], ["Mg", 0.4684, 0.9486, 0.8319], ["Mg", 0.3634, 0.6183, 0.8826], ["N", 0.6958, 0.6036, 0.6255], ["Mg", 0.3823, 0.3995, 0.9335], ["O", 0.0516, 0.3956, 0.5171], ["O", 0.3482, 0.7754, 0.7026], ["Mg", 0.6637, 0.5514, 0.6834], ["Mg", 0.8263, 0.3045, 0.8425], ["O", 0.2622, 0.749, 0.5949], ["O", 0.3123, 0.9923, 0.6243], ["O", 0.0991, 0.7212, 0.6629], ["Mg", 0.8913, 0.1317, 0.9058], ["Mg", 0.4927, 0.0577, 0.6227], ["O", 0.7638, 0.7004, 0.9011], ["O", 0.5658, 0.2329, 0.5263], ["O", 0.6144, 0.6276, 0.995], ["N", 0.7796, 0.2594, 0.4708], ["O", 0.2664, 0.2996, 0.8991], ["Mg", 0.5573, 0.419, 0.7859], ["Mg", 0.0707, 0.239, 0.7953], ["Mg", 0.8622, 0.4967, 0.7816], ["O", 0.7333, 0.3755, 0.6645], ["Mg", 0.9501, 0.0274, 0.8353], ["Mg", 0.7802, 0.9363, 0.4574], ["Mg", 0.9029, 0.12, 0.4931], ["N", 0.9706, 0.9505, 0.4567], ["O", 0.5845, 0.0504, 0.8018], ["O", 0.9932, 0.4351, 0.6672], ["O", 0.6246, 0.626, 0.4238], ["O", 0.4926, 0.7716, 0.9523], ["Mg", 0.0762, 0.5354, 0.8455], ["Mg", 0.5606, 0.1715, 0.8455], ["N", 0.7599, 0.011, 0.515], ["Mg", 0.1806, 0.9927, 0.5757], ["Mg", 0.4449, 0.3038, 0.5669], ["Mg", 0.6679, 0.6515, 0.4823], ["Mg", 0.0765, 0.3184, 0.9033], ["N", 0.7629, 0.5355, 0.5189], ["O", 0.0286, 0.9225, 0.5991], ["Mg", 0.7169, 0.9571, 0.6937], ["O", 0.8921, 0.409, 0.4264], ["Mg", 0.8394, 0.1694, 0.7483], ["Mg", 0.9099, 0.9085, 0.5464], ["O", 0.3969, 0.891, 0.4305], ["Mg", 0.7902, 0.1965, 0.6549], ["Mg", 0.5857, 0.4415, 0.6203], ["Mg", 0.8579, 0.5046, 0.6284], ["Mg", 0.5964, 0.1162, 0.9229], ["O", 0.946, 0.6175, 0.8193], ["N", 0.2265, 0.2704, 0.689], ["Mg", 0.6463, 0.8786, 0.5387], ["O", 0.9857, 0.5817, 0.5927], ["O", 0.482, 0.2255, 0.9543], ["Mg", 0.4413, 0.7667, 0.7632], ["O", 0.7127, 0.0237, 0.9535], ["Mg", 0.3753, 0.8802, 0.9217], ["O", 0.0251, 0.7865, 0.7467], ["O", 0.4963, 0.5161, 0.9046], ["O", 0.1524, 0.9553, 0.6962], ["Mg", 0.623, 0.6219, 0.9322], ["Mg", 0.9777, 0.7561, 0.4633], ["Mg", 0.3974, 0.8564, 0.5705], ["O", 0.4786, 0.2472, 0.6249], ["Mg", 0.2795, 0.9654, 0.7449], ["O", 0.0137, 0.7086, 0.9535], ["N", 0.2782, 0.9277, 0.5257], ["Mg", 0.3988, 0.5812, 0.7057], ["Mg", 0.8638, 0.4138, 0.7073], ["O", 0.2283, 0.3443, 0.7824], ["N", 0.5014, 0.4559, 0.4676], ["Mg", 0.2261, 0.7527, 0.833], ["Mg", 0.1359, 0.2443, 0.5344], ["N", 0.9955, 0.2119, 0.8535], ["O", 0.2161, 0.5493, 0.7204], ["N", 0.706, 0.236, 0.8882], ["O", 0.5928, 0.9192, 0.6489], ["Mg", 0.0739, 0.8602, 0.895], ["N", 0.3331, 0.873, 0.7976], ["Mg", 0.7989, 0.8676, 0.9233], ["Mg", 0.7283, 0.7894, 0.6276], ["Mg", 0.9067, 0.7213, 0.7058], ["Mg", 0.9386, 0.7873, 0.7984], ["Mg", 0.1907, 0.7453, 0.522], ["Mg", 0.7864, 0.3267, 0.937], ["O", 0.2516, 0.3426, 0.4526], ["O", 0.3152, 0.2311, 0.5325], ["O", 0.1673, 0.0842, 0.7735], ["O", 0.259, 0.5244, 0.9565], ["O", 0.2395, 0.7507, 0.4606], ["N", 0.2573, 0.5577, 0.8358], ["Mg", 0.0956, 0.4475, 0.5755], ["Mg", 0.0672, 0.7399, 0.6035], ["O", 0.2928, 0.0019, 0.956], ["O", 0.9649, 0.134, 0.6546], ["O", 0.2538, 0.5742, 0.5267], ["N", 0.8587, 0.866, 0.9824], ["Mg", 0.2108, 0.9953, 0.8215], ["O", 0.4029, 0.0524, 0.7143], ["Mg", 0.5825, 0.2959, 0.6922], ["N", 0.7592, 0.493, 0.9539], ["O", 0.4904, 0.4637, 0.6726], ["Mg", 0.0766, 0.2771, 0.6511], ["O", 0.5235, 0.9994, 0.5657], ["Mg", 0.1679, 0.7286, 0.7187], ["Mg", 0.6736, 0.1199, 0.5581], ["Mg", 0.6418, 0.3921, 0.5085], ["O", 0.0388, 0.5802, 0.4483], ["O", 0.7477, 0.7697, 0.8054], ["Mg", 0.4042, 0.0766, 0.524], ["Mg", 0.7742, 0.6374, 0.8444], ["O", 0.9199, 0.9598, 0.8922], ["Mg", 0.0346, 0.9722, 0.7465], ["Mg", 0.3236, 0.2412, 0.7422], ["Mg", 0.1671, 0.4844, 0.4816], ["N", 0.1273, 0.1291, 0.4385], ["N", 0.9536, 0.2546, 0.9478], ["Mg", 0.249, 0.8348, 0.651], ["N", 0.4574, 0.0377, 0.8849], ["O", 0.7879, 0.7593, 0.4498], ["Mg", 0.3967, 0.8308, 0.4864], ["N", 0.7218, 0.4603, 0.8233], ["O", 0.0825, 0.2707, 0.5915], ["Mg", 0.1321, 0.5441, 0.6609], ["O", 0.6015, 0.8537, 0.7381], ["N", 0.5254, 0.7398, 0.521], ["Mg", 0.3008, 0.5205, 0.7779], ["O", 0.4797, 0.3295, 0.8345], ["O", 0.4995, 0.2871, 0.7459], ["O", 0.0776, 0.8802, 0.834], ["Mg", 0.139, 0.0027, 0.4875], ["O", 0.1284, 0.1324, 0.9896], ["Mg", 0.1204, 0.383, 0.7292], ["Mg", 0.3392, 0.1421, 0.9187], ["Mg", 0.8831, 0.6462, 0.5481], ["Mg", 0.6399, 0.1357, 0.4798], ["Mg", 0.8929, 0.5889, 0.9269], ["Mg", 0.9951, 0.9565, 0.6575], ["Mg", 0.5532, 0.1136, 0.7466], ["Mg", 0.3293, 0.5763, 0.5842], ["O", 0.3774, 0.3794, 0.9954], ["Mg", 0.6042, 0.4083, 0.8695], ["O", 0.2337, 0.4725, 0.6191], ["O", 0.6327, 0.0157, 0.435], ["O", 0.0351, 0.5036, 0.9011], ["O", 0.7786, 0.7919, 0.5689], ["Mg", 0.4836, 0.8945, 0.6939], ["O", 0.0094, 0.761, 0.5241], ["Mg", 0.8903, 0.4219, 0.4902]]}, "structure_after_r2scan": {"lattice_angstrom": [[10.88, 0.0, 0.0], [0.0, 10.88, 0.0], [0.0, 0.0, 33.023]], "sites_fractional": [["Si", 0.0288, 0.0214, 0.4142], ["Si", 0.2115, 0.2415, 0.4158], ["Si", 0.9877, 0.5056, 0.4057], ["Si", 0.2861, 0.7799, 0.4128], ["Si", 0.4927, 0.0094, 0.4181], ["Si", 0.7935, 0.2832, 0.4189], ["Si", 0.5219, 0.5019, 0.4178], ["Si", 0.7214, 0.7256, 0.4037], ["Si", 0.1204, 0.3769, 0.3691], ["Si", 0.3729, 0.1391, 0.3756], ["Si", 0.1361, 0.8832, 0.3719], ["Si", 0.3802, 0.6189, 0.3751], ["Si", 0.634, 0.3701, 0.375], ["Si", 0.8807, 0.1288, 0.3744], ["Si", 0.6107, 0.8816, 0.3691], ["Si", 0.8728, 0.6322, 0.3648], ["Si", 0.9972, 0.2494, 0.3289], ["Si", 0.2588, 0.0081, 0.3303], ["Si", 0.0082, 0.7587, 0.3291], ["Si", 0.2523, 0.5018, 0.3307], ["Si", 0.5027, 0.2518, 0.3316], ["Si", 0.7512, 0.0014, 0.3312], ["Si", 0.4984, 0.7447, 0.3292], ["Si", 0.7474, 0.4956, 0.3287], ["Si", 0.125, 0.125, 0.2883], ["Si", 0.375, 0.375, 0.2883], ["Si", 0.125, 0.625, 0.2883], ["Si", 0.375, 0.875, 0.2883], ["Si", 0.625, 0.125, 0.2883], ["Si", 0.875, 0.375, 0.2883], ["Si", 0.625, 0.625, 0.2883], ["Si", 0.875, 0.875, 0.2883], ["Si", 0.0, 0.0, 0.2471], ["Si", 0.25, 0.25, 0.2471], ["Si", 0.0, 0.5, 0.2471], ["Si", 0.25, 0.75, 0.2471], ["Si", 0.5, 0.0, 0.2471], ["Si", 0.75, 0.25, 0.2471], ["Si", 0.5, 0.5, 0.2471], ["Si", 0.75, 0.75, 0.2471], ["Si", 0.125, 0.375, 0.2059], ["Si", 0.375, 0.125, 0.2059], ["Si", 0.125, 0.875, 0.2059], ["Si", 0.375, 0.625, 0.2059], ["Si", 0.625, 0.375, 0.2059], ["Si", 0.875, 0.125, 0.2059], ["Si", 0.625, 0.875, 0.2059], ["Si", 0.875, 0.625, 0.2059], ["Si", 0.0, 0.25, 0.1647], ["Si", 0.25, 0.0, 0.1647], ["Si", 0.0, 0.75, 0.1647], ["Si", 0.25, 0.5, 0.1647], ["Si", 0.5, 0.25, 0.1647], ["Si", 0.75, 0.0, 0.1647], ["Si", 0.5, 0.75, 0.1647], ["Si", 0.75, 0.5, 0.1647], ["Si", 0.125, 0.125, 0.1235], ["Si", 0.375, 0.375, 0.1235], ["Si", 0.125, 0.625, 0.1235], ["Si", 0.375, 0.875, 0.1235], ["Si", 0.625, 0.125, 0.1235], ["Si", 0.875, 0.375, 0.1235], ["Si", 0.625, 0.625, 0.1235], ["Si", 0.875, 0.875, 0.1235], ["Si", 0.9997, 0.9981, 0.0811], ["Si", 0.2435, 0.2548, 0.082], ["Si", 0.9988, 0.4999, 0.0813], ["Si", 0.2451, 0.7543, 0.0816], ["Si", 0.4986, 0.0002, 0.0829], ["Si", 0.7523, 0.2469, 0.0818], ["Si", 0.4995, 0.4996, 0.0822], ["Si", 0.748, 0.7524, 0.0818], ["Si", 0.1131, 0.3724, 0.0374], ["Si", 0.3668, 0.1201, 0.0437], ["Si", 0.1197, 0.8711, 0.0368], ["Si", 0.3726, 0.6314, 0.0421], ["Si", 0.6248, 0.368, 0.0409], ["Si", 0.8736, 0.1219, 0.0393], ["Si", 0.6209, 0.8809, 0.0403], ["Si", 0.8728, 0.6238, 0.0406], ["Si", 0.0084, 0.2226, 0.9941], ["Si", 0.2266, 0.024, 0.9998], ["Si", 0.9678, 0.7674, 0.9964], ["Si", 0.2704, 0.4828, 0.0043], ["Si", 0.4718, 0.2591, 0.0033], ["Si", 0.7662, 0.9782, 0.9984], ["Si", 0.5146, 0.7371, 0.0003], ["Si", 0.7253, 0.5177, 0.0016], ["Mg", 0.9584, 0.1384, 0.5903], ["N", 0.6985, 0.1293, 0.7057], ["Mg", 0.3029, 0.3539, 0.842], ["N", 0.8774, 0.9996, 0.7781], ["Mg", 0.6649, 0.6607, 0.7613], ["N", 0.4903, 0.4767, 0.5675], ["Mg", 0.3451, 0.3483, 0.6494], ["N", 0.24, 0.7566, 0.8959], ["Mg", 0.4051, 0.2797, 0.4774], ["Mg", 0.2572, 0.0832, 0.6746], ["N", 0.9464, 0.3213, 0.7553], ["Mg", 0.4324, 0.554, 0.5128], ["Mg", 0.1459, 0.6201, 0.9283], ["O", 0.4536, 0.0945, 0.4644], ["O", 0.8472, 0.8468, 0.6707], ["N", 0.7934, 0.5716, 0.7265], ["N", 0.4819, 0.577, 0.761], ["O", 0.0406, 0.0786, 0.5339], ["Mg", 0.6355, 0.6045, 0.5643], ["O", 0.7857, 0.1715, 0.596], ["Mg", 0.7094, 0.9214, 0.7841], ["Mg", 0.465, 0.938, 0.8319], ["Mg", 0.358, 0.609, 0.8833], ["N", 0.6966, 0.5945, 0.6245], ["Mg", 0.3787, 0.3913, 0.9336], ["O", 0.0518, 0.3874, 0.5157], ["O", 0.3485, 0.7655, 0.7023], ["Mg", 0.6637, 0.5421, 0.6825], ["Mg", 0.8226, 0.2961, 0.8443], ["O", 0.2691, 0.7407, 0.5957], ["O", 0.3097, 0.9865, 0.6252], ["O", 0.0996, 0.7123, 0.6623], ["Mg", 0.8816, 0.121, 0.9077], ["Mg", 0.4893, 0.0479, 0.6214], ["O", 0.7603, 0.6931, 0.9005], ["O", 0.5671, 0.2263, 0.5256], ["O", 0.6156, 0.6246, 0.9939], ["N", 0.7789, 0.2546, 0.47], ["O", 0.2623, 0.2912, 0.899], ["Mg", 0.5556, 0.4093, 0.7858], ["Mg", 0.0683, 0.2288, 0.7952], ["Mg", 0.861, 0.4844, 0.7812], ["O", 0.7333, 0.3661, 0.6638], ["Mg", 0.9461, 0.0191, 0.8357], ["Mg", 0.7828, 0.9316, 0.4568], ["Mg", 0.9033, 0.1145, 0.492], ["N", 0.9725, 0.9443, 0.456], ["O", 0.581, 0.0402, 0.8015], ["O", 0.9923, 0.4263, 0.6663], ["O", 0.6226, 0.6221, 0.4233], ["O", 0.4915, 0.767, 0.9519], ["Mg", 0.0732, 0.5249, 0.8459], ["Mg", 0.5569, 0.1611, 0.8457], ["N", 0.762, 0.0046, 0.5146], ["Mg", 0.1843, 0.9808, 0.5751], ["Mg", 0.4462, 0.2955, 0.5654], ["Mg", 0.6659, 0.6441, 0.4819], ["Mg", 0.0708, 0.3102, 0.9039], ["N", 0.7625, 0.5283, 0.5183], ["O", 0.0335, 0.9096, 0.5984], ["Mg", 0.7152, 0.9472, 0.6931], ["O", 0.8886, 0.4057, 0.4253], ["Mg", 0.838, 0.1593, 0.7479], ["Mg", 0.9129, 0.9019, 0.5455], ["O", 0.3971, 0.8836, 0.4287], ["Mg", 0.7923, 0.1873, 0.6539], ["Mg", 0.5845, 0.4324, 0.6195], ["Mg", 0.859, 0.4957, 0.627], ["Mg", 0.5908, 0.1073, 0.9231], ["O", 0.9441, 0.6057, 0.8188], ["N", 0.2266, 0.2622, 0.6885], ["Mg", 0.6493, 0.8714, 0.5382], ["O", 0.9867, 0.5735, 0.5915], ["O", 0.4788, 0.2198, 0.9541], ["Mg", 0.4396, 0.7571, 0.7624], ["O", 0.7167, 0.0248, 0.9528], ["Mg", 0.3708, 0.8718, 0.922], ["O", 0.022, 0.7759, 0.7467], ["O", 0.4926, 0.5074, 0.9039], ["O", 0.151, 0.9444, 0.6971], ["Mg", 0.6189, 0.6141, 0.9318], ["Mg", 0.9751, 0.7498, 0.4617], ["Mg", 0.4022, 0.8411, 0.5673], ["O", 0.4812, 0.2381, 0.6244], ["Mg", 0.2771, 0.9581, 0.7461], ["O", 0.0095, 0.7117, 0.9504], ["N", 0.279, 0.9175, 0.5245], ["Mg", 0.3973, 0.5707, 0.7054], ["Mg", 0.8634, 0.4046, 0.7064], ["O", 0.228, 0.3328, 0.7815], ["N", 0.503, 0.4488, 0.4663], ["Mg", 0.2217, 0.7417, 0.8331], ["Mg", 0.1377, 0.2369, 0.5331], ["N", 0.9907, 0.2041, 0.8532], ["O", 0.2142, 0.5406, 0.7203], ["N", 0.7004, 0.2275, 0.8883], ["O", 0.5907, 0.9106, 0.6483], ["Mg", 0.0682, 0.8493, 0.8967], ["N", 0.3301, 0.8611, 0.7977], ["Mg", 0.7966, 0.8589, 0.924], ["Mg", 0.7288, 0.7807, 0.6268], ["Mg", 0.9043, 0.7119, 0.7057], ["Mg", 0.9358, 0.7763, 0.7988], ["Mg", 0.1899, 0.7368, 0.5185], ["Mg", 0.7765, 0.3144, 0.9401], ["O", 0.2529, 0.3371, 0.4524], ["O", 0.3161, 0.2218, 0.5313], ["O", 0.1626, 0.0717, 0.775], ["O", 0.2572, 0.5187, 0.956], ["O", 0.2469, 0.7375, 0.4593], ["N", 0.2541, 0.5471, 0.8357], ["Mg", 0.0989, 0.4426, 0.5734], ["Mg", 0.0726, 0.729, 0.6025], ["O", 0.2878, 0.994, 0.9556], ["O", 0.9675, 0.1242, 0.6526], ["O", 0.2513, 0.5656, 0.5272], ["N", 0.8576, 0.8641, 0.9824], ["Mg", 0.2069, 0.9834, 0.8233], ["O", 0.4005, 0.045, 0.7154], ["Mg", 0.5818, 0.285, 0.6903], ["N", 0.7541, 0.4855, 0.9528], ["O", 0.4896, 0.4545, 0.6719], ["Mg", 0.0776, 0.2698, 0.6499], ["O", 0.5235, 0.9906, 0.5649], ["Mg", 0.1661, 0.7213, 0.7184], ["Mg", 0.6748, 0.114, 0.5576], ["Mg", 0.6466, 0.3816, 0.5051], ["O", 0.037, 0.5737, 0.4479], ["O", 0.744, 0.7583, 0.8051], ["Mg", 0.4048, 0.0671, 0.5225], ["Mg", 0.7729, 0.626, 0.8443], ["O", 0.9153, 0.9515, 0.892], ["Mg", 0.0316, 0.9612, 0.7471], ["Mg", 0.3266, 0.2345, 0.7411], ["Mg", 0.1672, 0.4773, 0.4803], ["N", 0.1274, 0.1254, 0.4374], ["N", 0.9479, 0.2476, 0.948], ["Mg", 0.2504, 0.8262, 0.6507], ["N", 0.4523, 0.0294, 0.8844], ["O", 0.7853, 0.7545, 0.4499], ["Mg", 0.3992, 0.8248, 0.4847], ["N", 0.7199, 0.4493, 0.823], ["O", 0.0845, 0.267, 0.5903], ["Mg", 0.1319, 0.5353, 0.6609], ["O", 0.6002, 0.8439, 0.7373], ["N", 0.5251, 0.7325, 0.5209], ["Mg", 0.2994, 0.5104, 0.7779], ["O", 0.4765, 0.319, 0.8338], ["O", 0.5015, 0.2794, 0.7447], ["O", 0.0725, 0.8689, 0.8347], ["Mg", 0.1412, 0.9978, 0.4863], ["O", 0.1294, 0.132, 0.9871], ["Mg", 0.1202, 0.3718, 0.7287], ["Mg", 0.3345, 0.1341, 0.9192], ["Mg", 0.8826, 0.6407, 0.5474], ["Mg", 0.6391, 0.1277, 0.4791], ["Mg", 0.8895, 0.5815, 0.9274], ["Mg", 0.9953, 0.9458, 0.6564], ["Mg", 0.5544, 0.1061, 0.7463], ["Mg", 0.3311, 0.5684, 0.5846], ["O", 0.378, 0.3766, 0.9949], ["Mg", 0.6006, 0.3978, 0.8698], ["O", 0.2343, 0.4654, 0.6192], ["O", 0.6391, 0.0117, 0.4344], ["O", 0.0315, 0.497, 0.9014], ["O", 0.7813, 0.7866, 0.5686], ["Mg", 0.4815, 0.8875, 0.6935], ["O", 0.0094, 0.7533, 0.5224], ["Mg", 0.8917, 0.4177, 0.4889]]}, "definitions": "The barrier for holes is the channel's valence edge less the insulator's, and that for electrons is the insulator's conduction edge less the channel's. By our own rule, the glass's valence edge passes over one filled level for every 20 anions, which in oxides usually puts it 0.2 to 0.7 eV under the highest, and with nitrogen can put it further. Its conduction edge passes over up to as many empty levels that are spread over fewer than ten atoms.", "notes_on_the_results": {"why_null": "Most of this design's stacks have no gap, so charge can cross their interfaces and pin the line-up. The mean barriers are left null, as are those of each stack with no gap."}, "run_times": ["r²SCAN and HSE06 on the channel's crystal in our DFT code (8 atoms): 26 s on 16 vCPUs (Intel Xeon).", "melt, quench and vibrations of the glass with PET-MAD, 6 runs (140 atoms): 3,152 to 3,461 s each on 4 vCPUs (AMD EPYC).", "r²SCAN relaxation of the glass in our DFT code, 6 runs (140 atoms): 93 to 361 s each on 16 vCPUs (AMD EPYC).", "levels of the glass in our DFT code, once with HSE06 and twice with dielectric-dependent PBE0, 6 runs (140 atoms): 344 to 725 s each on 16 vCPUs (AMD EPYC, Intel Xeon).", "melt and quench of the insulator on the channel with PET-MAD, 10 runs (257 atoms): 597 to 1,260 s each on 16 vCPUs (AMD EPYC, Intel Xeon).", "r²SCAN relaxation of the stack in our DFT code, 10 runs (257 atoms): 114 to 288 s each on 16 vCPUs (AMD EPYC, Intel Xeon)."]}